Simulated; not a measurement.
{"material": "ZnO with Li on 16.7% of the cation sites and In on 16.7% of the cation sites, stress-free", "wanted": "its permittivity, stiffness and piezoelectric constants", "series": ["ZnO with 8 Li on cation sites and 8 X on cation sites, in a cell of 48 formula units, stress-free: the element X changes", "ZnO with n Li on cation sites and n In on cation sites, in a cell of 48 formula units, stress-free: the number n changes"], "method": "Plane-wave PAW DFT in our DFT code, at 0 K, in a neutral periodic cell of 48 formula units, Zn32Li8In8O48, with a smooth cutoff centred at 570 eV (510 in HSE06). Structures were searched with the learned potential PET-MAD, and relaxed on the forces of r²SCAN+rVV10. The cations are in one fixed quasi-random arrangement. The cell's a and c are relaxed, and it keeps its hexagonal shape. Values in r²SCAN, PBEsol, LDA and HSE06 are each relaxed again in that functional, on its own lattice. Gaps are between the last filled and the first empty level on four k-points that include Γ, after a search for lower electronic states. Optical permittivities and Born charges are by perturbation theory, on k-points that our DFT code refines. The ions' harmonic response, the stiffness and the Berry phases are by finite differences on a shifted 2×2×2 k-mesh, and in HSE06 on those four points.", "definitions": "Permittivities are relative and at fixed strain, stiffnesses are at fixed field, and piezoelectric constants are the proper ones. All are those of one domain, with no part from moving walls, hopping defects or a change of phase. Axis 3 is c, from a cation to the anion that it bonds along c, and the tensors are averaged about it. d33f = e33/C33 and e31f = e31 − e33·C13/C33 are a clamped film's, kt² = e33²/(e33² + ε₀·ε33·C33), and the sound speed is the longitudinal one at open circuit. The effective polar frequency is that at which one vibration with all the Born charges' strength would give the ions' part of the permittivity. The shifts are means along axis 3, for a field or a strain along it, and linearity is tested only there. Coordinations are Hoppe's effective ones.", "known_errors": ["Mean errors of r²SCAN+rVV10 against measurements at room temperature, with marks that were set beforehand: undoped wurtzites' stiffness, 5% on 15 values (mark 10%); undoped wurtzites' piezoelectric constants, 17% on 6 values (mark 20%); undoped wurtzites' static permittivity, 8% on 5 values (mark 15%); d33 in wurtzite alloys other than AlScN, 57% on 4 values (mark 30%), which misses; their gain in d33, 37% on 6 changes with doping (mark 50%); wurtzites' optical permittivity, 12% on 11 values (mark 10%) and 37% on 5 changes with doping (mark 50%), which misses.", "For ZnO and its alloys alone, the sizes were off by these amounts: static permittivity +12 to +18% (2 values); constants e +9 to +43% (3 values); constants d +71 to +122% (2 values); stiffness −19 to +14% (5 values); optical permittivity +13 to +20% (7 values).", "Most alloys' measured values are films' or resonators', and laboratories differ by up to about half, so that error may not all be the method's. Strained films, GaN's piezoelectric constants and hosts other than AlN, GaN and ZnO weren't checked against measurements.", "Against denser k-meshes, in three alloys, the semilocal permittivities, stiffnesses and e33 moved by 0.2% at most, and the shears' e by under 2%.", "In 8 polar cells VASP, along our DFT code's patterns of shifts, differed on average by 12.6% in the ions' part of ε33, 1.2% in e33 and 0.3% in C33.", "In 12 nitride alloys, the standard deviation between two or three quasi-random arrangements was 0 to 8% in e33, 1 to 12% in d33f and 0 to 5% in ε33."], "doubts": ["Some of these results are doubtful; see the notes after them."], "phases": {"wurtzite": {"static_permittivity_33": {"r²SCAN+rVV10": 12.8, "r²SCAN": 13.03, "PBEsol": 14.83, "LDA": 13.78, "HSE06": 14.13}, "static_permittivity_11": {"r²SCAN+rVV10": 9.88, "r²SCAN": 9.87, "PBEsol": 11.27, "LDA": 10.82, "HSE06": 9.07}, "optical_permittivity_33": {"r²SCAN+rVV10": 4.58, "r²SCAN": 4.52, "PBEsol": 5.78, "LDA": 5.6, "HSE06": 3.78}, "optical_permittivity_11": {"r²SCAN+rVV10": 4.47, "r²SCAN": 4.41, "PBEsol": 5.57, "LDA": 5.42, "HSE06": 3.72}, "e33_C_per_m2": {"r²SCAN+rVV10": 2.22, "r²SCAN": 2.08, "PBEsol": 1.95, "LDA": 2.13, "HSE06": 1.56}, "e31_C_per_m2": {"r²SCAN+rVV10": -0.76, "r²SCAN": -0.73, "PBEsol": -0.77, "LDA": -0.81, "HSE06": -0.82}, "e15_C_per_m2": {"r²SCAN+rVV10": -0.56, "r²SCAN": -0.52, "PBEsol": -0.52, "LDA": -0.58, "HSE06": -0.44}, "d33_pm_per_V": {"r²SCAN+rVV10": 45.7, "r²SCAN": 39.7, "PBEsol": 35.3, "LDA": 37.8, "HSE06": 27.0}, "d31_pm_per_V": {"r²SCAN+rVV10": -18.6, "r²SCAN": -16.1, "PBEsol": -14.9, "LDA": -16.1, "HSE06": -11.5}, "d15_pm_per_V": {"r²SCAN+rVV10": -16.2, "r²SCAN": -14.5, "PBEsol": -16.0, "LDA": -17.1, "HSE06": -11.3}, "d33f_pm_per_V": {"r²SCAN+rVV10": 17.93, "r²SCAN": 16.88, "PBEsol": 15.5, "LDA": 15.49, "HSE06": 12.6}, "e31f_C_per_m2": {"r²SCAN+rVV10": -2.42, "r²SCAN": -2.21, "PBEsol": -2.07, "LDA": -2.28, "HSE06": -1.8}, "thickness_coupling_kt2_percent": {"r²SCAN+rVV10": 26.0, "r²SCAN": 23.3, "PBEsol": 18.7, "LDA": 21.2, "HSE06": 13.6}, "C33_GPa": {"r²SCAN+rVV10": 124, "r²SCAN": 123, "PBEsol": 126, "LDA": 137, "HSE06": 124}, "C11_GPa": {"r²SCAN+rVV10": 164, "r²SCAN": 163, "PBEsol": 157, "LDA": 170, "HSE06": 164}, "C12_GPa": {"r²SCAN+rVV10": 103, "r²SCAN": 98, "PBEsol": 93, "LDA": 105, "HSE06": 90}, "C13_GPa": {"r²SCAN+rVV10": 92, "r²SCAN": 87, "PBEsol": 84, "LDA": 95, "HSE06": 78}, "C44_GPa": {"r²SCAN+rVV10": 35, "r²SCAN": 36, "PBEsol": 33, "LDA": 34, "HSE06": 39}, "sound_speed_along_c_km_per_s": {"r²SCAN+rVV10": 5.5, "r²SCAN": 5.42, "PBEsol": 5.31, "LDA": 5.52, "HSE06": 5.15}, "gap_eV": {"r²SCAN+rVV10": 0.75, "r²SCAN": 0.76, "PBEsol": 0.33, "LDA": 0.37, "HSE06": 1.88}, "lattice_constants_A": {"r²SCAN+rVV10": [3.285, 5.126], "r²SCAN": [3.294, 5.158], "PBEsol": [3.285, 5.174], "LDA": [3.244, 5.099], "HSE06": [3.302, 5.188]}, "what_explains_them_in_r²SCAN+rVV10": {"c_over_a": 1.56, "mean_u": 0.39, "least_and_most_buckling_of_a_column_A": [0.37, 0.66], "volume_per_cation_site_A3": 23.95, "density_g_per_cm3": 5.537, "by_element": {"Zn": {"coordination": 3.9, "bond_A": 1.966, "bader_charge_e": 1.28, "born_charge_11_33_e": [2.07, 2.1], "shift_against_O_pm_per_MV_per_cm": 0.35, "shift_against_O_pm_per_percent_of_strain": 1.36}, "Li": {"coordination": 3.9, "bond_A": 1.962, "bader_charge_e": 0.89, "born_charge_11_33_e": [1.03, 1.05], "shift_against_O_pm_per_MV_per_cm": 0.4, "shift_against_O_pm_per_percent_of_strain": 1.12}, "In": {"coordination": 4.0, "bond_A": 2.067, "bader_charge_e": 1.84, "born_charge_11_33_e": [2.9, 3.2], "shift_against_O_pm_per_MV_per_cm": 1.02, "shift_against_O_pm_per_percent_of_strain": 3.38}, "O": {"coordination": 3.9, "bond_A": 1.986, "bader_charge_e": -1.31, "born_charge_11_33_e": [-2.04, -2.11]}}, "largest_shear_stress_that_the_held_shape_leaves_GPa": 0.4, "effective_polar_frequency_11_33_per_cm": [362, 304], "ions'_part_of_the_permittivity_33": {"linear": 8.22, "between fields of ±1 MV/cm": 8.22}, "with_the_ions_clamped": {"e33_C_per_m2": -0.47, "C33_GPa": 279}, "ions'_part_of_e33_C_per_m2": {"linear": 2.69, "between strains of ±0.5%": 2.69}}}}, "changes": {"from": "ZnO, stress-free", "the wurtzite phase's static permittivity along c": {"r²SCAN+rVV10": 3.28, "r²SCAN": 3.38, "PBEsol": 3.97, "LDA": 3.67, "HSE06": 5.09, "methods_agree_on_the_sign": "yes"}, "the wurtzite phase's e33, in C/m²": {"r²SCAN+rVV10": 0.89, "r²SCAN": 0.82, "PBEsol": 0.7, "LDA": 0.81, "HSE06": 0.4, "methods_agree_on_the_sign": "yes"}, "the wurtzite phase's d33 with its plane clamped, in pm/V": {"r²SCAN+rVV10": 11.98, "r²SCAN": 11.17, "PBEsol": 9.75, "LDA": 9.98, "HSE06": 7.3, "methods_agree_on_the_sign": "yes"}, "the wurtzite phase's thickness coupling kt², in %": {"r²SCAN+rVV10": 17.4, "r²SCAN": 15.5, "PBEsol": 11.8, "LDA": 13.7, "HSE06": 6.5, "methods_agree_on_the_sign": "yes"}, "the wurtzite phase's C33, in GPa": {"r²SCAN+rVV10": -99, "r²SCAN": -98, "PBEsol": -91, "LDA": -102, "HSE06": -95, "methods_agree_on_the_sign": "yes"}}, "r²SCAN+rVV10_structure_of_the_wurtzite_phase": {"cell_A": [[9.855, 0.0, 0.0], [0.0, 11.38, 0.0], [0.0, 0.0, 10.252]], "fractional_positions": {"Zn": "0.9840 0.0032 0.9966; 0.1685 0.2354 0.0045; 0.0076 0.1645 0.2494; 0.9933 0.0039 0.4994; 0.1685 0.2432 0.4990; 0.0033 0.1667 0.7484; 0.1779 0.4049 0.7489; 0.0036 0.6728 0.2633; 0.1677 0.9322 0.2459; 0.0036 0.4972 0.5202; 0.9880 0.6666 0.7482; 0.1731 0.9483 0.7521; 0.3291 0.1678 0.2495; 0.4989 0.4002 0.2506; 0.4987 0.2396 0.5221; 0.3384 0.4900 0.0024; 0.5105 0.7653 0.9835; 0.4958 0.9339 0.2457; 0.5106 0.7638 0.5151; 0.4893 0.9233 0.7517; 0.8291 0.2352 0.9968; 0.6600 0.1565 0.2492; 0.6618 0.9970 0.4948; 0.8303 0.2417 0.5065; 0.6661 0.1559 0.7426; 0.8240 0.4092 0.7501; 0.6594 0.5006 0.9873; 0.8322 0.9235 0.2427; 0.6670 0.5026 0.5196; 0.8315 0.7569 0.5046; 0.6639 0.6703 0.7624; 0.8276 0.9181 0.7607", "Li": "0.1695 0.4085 0.2556; 0.3344 0.0040 0.9979; 0.3389 0.0095 0.4931; 0.3299 0.1595 0.7384; 0.5009 0.4166 0.7523; 0.3473 0.6592 0.7638; 0.6651 0.9894 0.9969; 0.8320 0.7587 0.0004", "In": "0.0024 0.4955 0.9925; 0.1657 0.7646 0.9707; 0.1769 0.7674 0.5280; 0.4946 0.2357 0.9680; 0.3310 0.6672 0.2272; 0.3362 0.4923 0.5045; 0.8392 0.4091 0.2574; 0.6731 0.6725 0.2392", "O": "0.9982 0.0030 0.1909; 0.1637 0.2523 0.1935; 0.9961 0.1691 0.4410; 0.1577 0.4164 0.4447; 0.9939 0.0000 0.6907; 0.1625 0.2478 0.6877; 0.9981 0.1698 0.9412; 0.1754 0.4085 0.9447; 0.0045 0.5070 0.1979; 0.1571 0.7595 0.1869; 0.0068 0.6670 0.4581; 0.1602 0.9242 0.4376; 0.9987 0.4956 0.7138; 0.1655 0.7512 0.7282; 0.9913 0.6681 0.9427; 0.1609 0.9377 0.9420; 0.3306 0.0053 0.1890; 0.5019 0.2441 0.1804; 0.3382 0.1784 0.4384; 0.5138 0.4128 0.4431; 0.3336 0.9959 0.6741; 0.5049 0.2495 0.7096; 0.3181 0.1583 0.9289; 0.4999 0.4163 0.9432; 0.3368 0.4895 0.2023; 0.5023 0.7618 0.1879; 0.3372 0.6710 0.4389; 0.5008 0.9142 0.4352; 0.3318 0.5017 0.7017; 0.4999 0.7477 0.7002; 0.3383 0.6621 0.9796; 0.4924 0.9219 0.9399; 0.6671 0.9979 0.1898; 0.8313 0.2407 0.1927; 0.6649 0.1677 0.4421; 0.8348 0.4182 0.4580; 0.6661 0.9931 0.6850; 0.8330 0.2469 0.6956; 0.6746 0.1539 0.9365; 0.8252 0.4078 0.9518; 0.6638 0.4939 0.1924; 0.8482 0.7542 0.1955; 0.6685 0.6647 0.4439; 0.8328 0.9161 0.4381; 0.6693 0.5045 0.7061; 0.8288 0.7501 0.6933; 0.6690 0.6662 0.9604; 0.8323 0.9133 0.9457"}}, "notes_on_the_results": {"doubts": ["In PBEsol and LDA the wurtzite phase's gap is under 0.6 eV, where a functional's error in the gap can weigh heavily on the responses."]}, "run_times": ["one phase's search with PET-MAD, and its r²SCAN+rVV10 relaxations in our DFT code, 2 runs (96 atoms): 186 to 263 s each on 8 vCPUs (Intel Xeon).", "r²SCAN+rVV10 relaxations and responses to fields and strains, for 1 phase, in our DFT code (96 atoms): 7,123 s on 16 vCPUs (Intel Xeon).", "the phases relaxed again in r²SCAN, in our DFT code, with steps from PET-MAD (96 atoms): 53 s on 8 vCPUs (Intel Xeon).", "r²SCAN relaxations and responses to fields and strains, for 1 phase, in our DFT code (96 atoms): 5,637 s on 16 vCPUs (Intel Xeon).", "the phases relaxed again in PBEsol, in our DFT code, with steps from PET-MAD (96 atoms): 57 s on 8 vCPUs (Intel Xeon).", "PBEsol relaxations and responses to fields and strains, for 1 phase, in our DFT code (96 atoms): 3,653 s on 16 vCPUs (Intel Xeon).", "the phases relaxed again in LDA, in our DFT code, with steps from PET-MAD (96 atoms): 113 s on 8 vCPUs (Intel Xeon).", "LDA relaxations and responses to fields and strains, for 1 phase, in our DFT code (96 atoms): 2,866 s on 16 vCPUs (Intel Xeon).", "HSE06 relaxations and responses to fields and strains, for 1 phase, in our DFT code (96 atoms): 14,970 s on 16 vCPUs (Intel Xeon)."]}